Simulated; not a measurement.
{"formula": "LaPt4Si", "space_group": "Cmcm", "property": "Bader charges", "method": {"name": "r²SCAN, with Bader's analysis of the density", "program": "our DFT code", "known_error": "In our tests on over 100 crystals, our DFT code's and VASP's mean charges of an element differed by 0.01 e in the median, and by about 0.3 e at most, in perchlorates, where our DFT code's match a calculation with all the electrons."}, "notes": ["Sites are numbered by element in the order of the structure's list, and are given only where an element's atoms differ by 0.05 e or more.", "A Bader charge is not an oxidation state: in a salt it's usually smaller, and in an alloy it also counts how the atoms share the space.", "Our own script averages the atoms' charges, and gives any maximum of the density on a bond between two like atoms of a non-metal or metalloid to those atoms.", "Electrons between the atoms, as in an electride, count as an atom's unless the density has a maximum there.", "The values leave out spin–orbit coupling."], "caution": "The crystal's structure or ground state is in some doubt; see the notes after the results.", "values": {"mean_charges_e": {"La": 1.66, "Pt": -0.78, "Si": 1.47}, "charges_of_unlike_sites_e": {"Pt1": -0.58, "Pt2": -0.68, "Pt3": -0.94}, "mean_basin_volumes_Å3": {"La": 18.4, "Pt": 19.8, "Si": 8.4}}, "structure": {"cell": {"a": 4.01, "b": 15.565, "c": 6.789}, "sites": [["La", "4c", 0, 0.3981, 0.25], ["Pt", "4a", 0, 0, 0], ["Pt", "4c", 0, 0.5852, 0.25], ["Pt", "8f", 0, 0.1858, 0.0475], ["Si", "4c", 0, 0.7359, 0.25]], "relaxed_in": "r²SCAN", "starting_structure": "a calculated one from the Alexandria database"}, "ground_state": {"method": "r²SCAN", "program": "our DFT code", "energy_above_hull_meV_per_atom": 121, "magnetic_order": "none"}, "notes_on_the_results": {"notes": ["The remaining notes are on the crystal's structure and ground state.", "Another structure of this formula, one built by analogy with a form of LaNi₄Si, in space group Cmmm, lies 36 meV per atom below the crystal."]}, "run_times": {"this_property": ["Our DFT code, r²SCAN single point with Bader charges (12 atoms, 480 k-points): 11 s on 16 vCPUs (AMD EPYC)."]}}